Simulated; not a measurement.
{"formula": "Ta4Ru5Sn", "space_group": "P4/mmm", "property": "Mössbauer parameters", "of": {"nucleus": "119Sn"}, "method": {"name": "r²SCAN", "program": "dft", "known_error": "In our tests its isomer shifts missed 27 measured ones by 0.12 mm/s on average, and its splittings were typically a quarter off, and too large for tin(II)."}, "notes": ["The parameters are for atoms at rest. Velocities are for the γ ray of 23.87 keV. The splitting has the sign of eQVzz, for the excited level's tabulated quadrupole moment Q of −132 mb (Stone, IAEA, INDC(NDS)-0833, 2021).", "The hyperfine field rests on the calculated magnetic order, leaves out its orbital and dipolar parts, and isn't given as a value. At Sb in Pd₂MnSb it was 15% too large (Phys. Rev. C 13, OSTI 7362589).", "The isomer shift is against CaSnO₃ or SnO₂, from the density at the nucleus by a straight line that is fitted to the measured shifts of 27 sites. How well it ranks similar crystals hasn't been tested.", "Spin–orbit coupling is left out, which can move the gradients at and beside Ta and Sn. In our tests it moved some heavy elements' by next to nothing, and Bi's in Bi₂Se₃ by over half.", "The gradients are those of the magnetic state, whose order, uneven filling of the orbitals or slight distortion can give a site a gradient or an asymmetry that the structure's symmetry forbids.", "The remaining notes are on the crystal's structure and ground state.", "The magnetic orders were compared without spin–orbit coupling, which is strong on Ru, and can change which is lowest."], "caution": "The crystal's structure or ground state is in some doubt; see the notes after the results.", "structure": {"cell": {"a": 3.212, "c": 15.42}, "sites": [["Ta", "2g", 0, 0, 0.0995], ["Ta", "2g", 0, 0, 0.298], ["Ru", "1c", 0.5, 0.5, 0], ["Ru", "2h", 0.5, 0.5, 0.1989], ["Ru", "2h", 0.5, 0.5, 0.3959], ["Sn", "1b", 0, 0, 0.5]], "relaxed_in": "r²SCAN", "starting_structure": "a calculated one from the Alexandria database"}, "values": {"sites": {"Sn": {"isomer_shift_mm_per_s": 1.31, "quadrupole_splitting_mm_per_s": 0.56, "Vzz_1e21_V_per_m2": -6.75, "asymmetry": 0, "Vzz_axis": "along c", "contact_hyperfine_field_T": null}}}, "ground_state": {"method": "r²SCAN", "program": "dft", "energy_above_hull_meV_per_atom": 105, "magnetic_order": "ferromagnetic", "kind_of_order_is_decided_in_this_method": false}, "notes_on_the_results": {"notes": ["At Sn the calculation gives a contact hyperfine field of +32.3 T, counted as positive along the crystal's net spin moment.", "By Löwdin's projections, Sn's valence shell holds 1.25 s and 2.74 p electrons, of which the p orbital along the axis of Vzz holds 1.00 electrons, and the two across it 0.87 each on average. These counts move charge from anions to cations, so they compare only between sites with like neighbours, and to about 0.03 electron. In our tests an imbalance of under 0.2 electron followed the gradient poorly. In a few test crystals an s electron was worth about +3.6 mm/s of shift, and a p electron −0.4.", "The remaining notes are on the crystal's structure and ground state.", "The magnetic order is undecided, since the lowest states are too close to rank with confidence. DFT often gives a metal weak moments that the real one lacks, so this one's may not be real."]}, "run_times": {"this_property": ["r²SCAN single point with electric field gradients, 2 runs (10 atoms, spin-polarised): 26 s (1,176 k-points) and 66 s (2,592 k-points) on 16 vCPUs (AMD EPYC).", "r²SCAN single point (10 atoms, 576 k-points, spin-polarised): 25 s on 16 vCPUs (AMD EPYC).", "Together these used 31 vCPU-minutes."]}}